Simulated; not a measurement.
{"formula": "SrPt2B2C", "space_group": "I4/mmm", "property": "optical response and colour of a metal", "method": {"name": "r²SCAN", "program": "dft", "known_error": "In our tests on 21 metals, its reflectance near 633 nm missed the measured one by 4 percentage points in the median, but by 19 to 28 in copper, TiN and AuAl₂, and in an earlier test by 38 in VN."}, "notes": ["The spectrum is that of independent particles, without local fields or spin–orbit coupling. The free electrons' damping isn't calculated, but taken as 0.1 eV. The transitions between bands are smeared by 0.1 eV, and their lifetimes, which would smooth peaks and dips, are left out.", "A reflectance is a flat surface's at normal incidence, and the colour is that of its mirror reflection in daylight. They and ε are means over polarisations. The film is free-standing and has that mean ε, and the sunlight is AM1.5G. The sphere is far smaller than the wavelength, and a value for a range is a mean over photon energy. The dip is the lowest clear local minimum from 390 to 750 nm, and its place is only rough.", "The lowest plasmon is taken as the first energy at which ε₁ rises through zero with an ε₂ under 2, or under 5 if that zero is sharp. The strongest peak of energy loss can lie far higher. Over 8 eV ε₁ often grazes zero, so the plasmon can be many eV wide, and another zero could have counted. Its energy hasn't been tested against measurement."], "values": {"unscreened_plasma_energy_of_free_electrons_eV": 3.69, "least_unscreened_plasma_energy_over_polarisations_eV": 3.53, "polarisation_of_plasmon_and_onset": "along c", "lowest_plasmon_eV": 17.08, "interband_onset_eV": null, "reflectance_percent": {"450 nm": 44, "550 nm": 49, "633 nm": 50, "650 nm": 50}, "permittivity_at_633_nm": {"ε1": 5.0, "ε2": 20}, "dip_in_reflectance": {"wavelength_nm": 430, "reflectance_percent": 43}, "interband_ε2": {"0.5 eV": 11, "0.75 eV": 13, "1 eV": 17, "1.25 eV": 20, "1.5 eV": 20, "2 eV": 19, "3 eV": 13, "5 eV": 4.9}, "colour_CIELAB": {"L*": 75, "a*": 1, "b*": 5, "C*": 5}, "sunlight_absorbed_by_an_opaque_piece_percent": 51, "daylight_through_a_10_nm_film_percent": 26, "width_of_hyperbolic_range_eV": 0.0, "absorption_of_a_small_sphere_in_water_um2_per_um3": {"400 to 700 nm": 15, "700 to 1350 nm": 5.2}, "mean_interband_ε2_from_800_to_2500_nm": 17}, "structure": {"cell": {"a": 3.912, "c": 10.551}, "sites": [["Sr", "2a", 0, 0, 0], ["Pt", "4d", 0, 0.5, 0.25], ["B", "4e", 0, 0, 0.3606], ["C", "2b", 0, 0, 0.5]], "relaxed_in": "r²SCAN", "starting_structure": "a calculated one from the Alexandria database"}, "ground_state": {"method": "r²SCAN", "program": "dft", "energy_above_hull_meV_per_atom": 39, "magnetic_order": "none"}, "notes_on_the_results": {"notes": ["The free electrons' plasma energy is 3.69 eV (3.5 across c and 4.0 along c). The plasmon is given for light polarised along c, where the crystal conducts best. That polarisation's ε₁ first rises through zero at 0.74 eV, but with an ε₂ of 14 that is too damped to count as a plasmon. The lowest zero that is sharp, or has little loss, is the plasmon at 17.08 eV.", "Up to 8 eV, the mean ε₂ of the transitions between bands has a local peak of 21 at 1.4 eV. For light polarised along c, the ε₂ of the transitions between bands is already over 1 at 0.3 eV, the lowest energy that is looked at, so no onset is given. A clear window, in which it stays under 1 just above the plasmon, is looked for only where the plasmon lies under 5 eV.", "At 633 nm, depending on the polarisation, it reflects 49% across c and 52% along c, a contrast of 2 points by the unrounded values.", "The absorption of a small sphere of it in water has no strong, clear peak between 0.5 and 5 eV, but rises to 72 μm² per μm³ by 5 eV. The sphere's plasmon needs ε₁ near −3.5 and a small ε₂.", "From 2.61 eV to 5.84 eV, ε₁ is negative for one polarisation and positive for another, and that is the widest of several such stretches. But to count as hyperbolic it has to be larger in size than ε₂ in both, and no such range is 0.05 eV wide. Within that stretch it comes nearest at 5.59 eV, where ε is 1.8 + 4.7i across c and −1.0 + 2.5i along c."]}, "run_times": {"this_property": ["r²SCAN single point with independent-particle optics (6 atoms, 800 k-points, 400-point k-mesh for the optics, 70 bands, k·p interpolation between the k-points): 48 s on 4 vCPUs (AMD EPYC)."]}}